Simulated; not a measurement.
{"formula": "UCoSbH2", "space_group": "P6_3/mmc", "property": "magnetic ground state among collinear orders", "method": {"name": "r²SCAN", "program": "dft", "known_error": "On compounds of Ce, Yb and the actinides in our tests, it told rightly whether a magnet has a net moment or is an antiferromagnet in 29 of 41, and gave moments to 30 of 43 that have no magnetic order. Its competing phases and elements may have used any of our builds. Put on one zero, their energies agreed within 0.13 meV per atom in nine of ten, but about one magnetic run in fifty ended in another state."}, "notes": ["The moments are spins alone, and a site's is that within a sphere whose radius is about 0.4 of its atom's shortest bond.", "The values with spin–orbit coupling rest on a further run, with no atom moved and the spins started along c. All the others leave it out. A small change in an actinide's spin doesn't show that the coupling matters little.", "A partly filled 5f shell has several states in r²SCAN, and a calculation can end in one that is up to 0.1 eV per atom above the lowest, with another gap and another ranking of the magnetic orders. In our tests, r²SCAN's volumes for metals with moments on uranium ran from 4% too small to 7% too large.", "The moments on uranium are the spins alone, without the orbital moment, which opposes the spin and is usually as large or larger. The real moments on uranium, and their order, may be quite different, and in many such metals they vanish.", "The fillings of the 5f orbitals in these states weren't compared, so some of the difference between them may not be a coupling of the spins.", "Plain r²SCAN's moments in the antiferromagnetic metals that we tested were about right where the measured ones are large, but 1 to 2 μB too high where those are about 2 μB or less. Plain r²SCAN also gives moments, small or large, to many metals that have no magnetic order.", "DFT can miss strong correlation in the 5f bands of uranium, so the real states at the Fermi level may be quite different.", "r²SCAN puts the magnetic metals Cr, Fe and Co too low in energy beside many of their compounds, so this crystal's energy above the hull may be too high."], "caution": "Some of these results are doubtful; see the notes after them.", "values": {"magnetic_order": "antiferromagnetic", "kind_of_order_is_decided_in_this_method": true, "net_moment_μB_per_formula_unit": 0.0, "site_moments_μB": {"U": [2.18, -2.18], "Co": [0.21, -0.21]}, "with_spin_orbit": {"sizes_of_spin_moments_μB": {"U": 2.01, "Co": 0.18}}, "without_it_on_the_same_k_points": {"sizes_of_spin_moments_μB": {"U": 2.17, "Co": 0.19}}, "list_of_orders_from_another_structure_or_filling": [{"order": "the ground state's order (spins opposed in none of the U–U pairs at 4.18 Å, 2/3 at 4.28 Å and 1/3 at 7.42 Å)", "energy_meV_per_magnetic_atom": -34}, {"order": "spins opposed in none of the U–U pairs at 4.18 Å, 2/3 at 4.28 Å and 2/3 at 7.42 Å", "energy_meV_per_magnetic_atom": -30}, {"order": "spins opposed in half of the U–U pairs at 4.18 Å, 2/3 at 4.28 Å and 2/3 at 7.42 Å", "energy_meV_per_magnetic_atom": -28}, {"order": "spins opposed in all of the U–U pairs at 4.18 Å, none at 4.28 Å and none at 7.42 Å", "energy_meV_per_magnetic_atom": -14.0}, {"order": "parallel spins", "energy_meV_per_magnetic_atom": 0}]}, "structure": {"cell": {"a": 4.281, "c": 8.453}, "sites": [["U", "2a", 0, 0, 0], ["Co", "2c", "1/3", "2/3", 0.25], ["Sb", "2d", "1/3", "2/3", 0.75], ["H", "4f", "1/3", "2/3", 0.0628]], "relaxed_in": "r²SCAN", "starting_structure": "a calculated one, made by putting other elements into a structure from the Materials Project or the Crystallography Open Database and relaxing it with the learned potential PET-OMat"}, "ground_state": {"method": "r²SCAN", "program": "dft", "energy_above_hull_meV_per_atom": 5}, "notes_on_the_results": {"notes": ["By their coarse meshes of k-points, the list's energies can be several meV off.", "The runs in the list of orders had another structure, spin state or filling of the orbitals than the ground state, so their energies don't measure the coupling of its spins.", "Spins are parallel out to 4.23 Å, and opposed in 2/3 of the U–U pairs at 4.28 Å and in 2/3 at 6.02 Å. The spins form (110) layers 2.1 Å apart, two up and two down.", "This is the lowest state found from eight collinear starts. The list's distances and energies, per U, are from rougher runs with fewer k-points, on the structure to which parallel spins first relaxed. With the two compared states relaxed and with the full k-points, this state lies 22 meV per U below parallel spins. The list leaves out further states, from +2.2 up.", "Parallel spins gain 27 meV per U by a distortion that changes the crystal's symmetry, to which an opposed order led, and the comparison allows for that. Much of that gain may come from another filling of the f orbitals, and not from the atoms' moves.", "In its magnetic order, a distortion strains the crystal by up to 1.7% and shifts atoms by up to 0.08 Å, which is averaged out in the structure that is given. Before that averaging, U has 6 H (4 at 2.50 and 2 at 2.58 Å)."]}}